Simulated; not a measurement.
{"series": "Knocking O, kicked with any ligands of its own, off hydroxylated monoclinic HfO₂(-111), with 2.3 terminal OH and 2.3 bridging OH per nm², along the normal, after a modification (added HCl)", "what_changes": "the coverage, and with it the site", "about": "These values are gathered from the members' own records, and the series may have further members that aren't given here. A pair of members is compared in the methods that have both. The methods disagree on it if two put it in opposite orders, each by more than any stated margin, and it's otherwise too close to tell if one is within that margin. Signs are counted likewise. A percentage is null where the mean size is within the margin. Agreement between methods doesn't show that they're right.", "quantities": [{"quantity": "the least kick that takes it off, in eV", "methods_and_checks": ["Molecular dynamics in r²SCAN in VASP, on few k-points, with each threshold found to within 3%. Where surfaces are compared, each has one site, chosen for its few bonds to the host, and beside a foreign atom if any is. It needn't be the easiest site. A group's atoms all get the same velocity, and the threshold for a recoil of just one of them could be quite different. A sample was searched again in other functionals. Three thresholds in r²SCAN were checked against electron-beam damage. A threshold's largest part is the energy to free an atom, which was checked by 24 elements' cohesive energies, without zero-point or spin–orbit terms. In r²SCAN those are a mean of 0.36 eV (6%) off, and the differences between elements 0.51 eV (25%), of which 94% have the right sign. The three thresholds meet the marks that were set beforehand, and those differences miss theirs, of 20%. Neither check has a surface of this sort, so it's unchecked."], "members": [{"member": "none: OH from atom 120, with 1 bond to Hf", "note": "Its own record lists doubts.", "r²SCAN": 6.44}, {"member": "1 in the cell, or 0.8 per nm²: H₂O from atom 120, with 1 bond to Hf", "note": "Its own record lists doubts.", "r²SCAN": 1.62}]}, {"quantity": "the frozen removal energy, in eV", "methods_and_checks": ["In VASP, on few k-points. The energy to take the kicked atoms far away with every atom frozen, theirs and the slab's, as single points on the r²SCAN structure. The slab and the free atoms are each neutral, and each the lowest that a few starting spins led to. The other methods start from r²SCAN's electronic states, and only rVV10 has long-range dispersion. Nothing relaxes, so it's more than a desorption energy. It can't be measured."], "members": [{"member": "none: OH from atom 120, with 1 bond to Hf", "note": "Its own record lists doubts.", "r²SCAN": 5.96, "r²SCAN+rVV10": 6.04, "PBEsol": 6.25, "RPBE": 5.52, "HSE06": 5.86}, {"member": "1 in the cell, or 0.8 per nm²: H₂O from atom 120, with 1 bond to Hf", "note": "Its own record lists doubts.", "r²SCAN": 1.82, "r²SCAN+rVV10": 1.96, "PBEsol": 1.8, "RPBE": 1.17, "HSE06": 1.67}], "agreement": {"margin": 0.1, "all methods": {"on_each_member's_sign": {"agree": 2, "disagree": 0}, "on_each_pair's_order": {"agree": 1, "disagree": 0}}, "r²SCAN+rVV10 against r²SCAN": {"on_each_member's_sign": {"agree": 2, "disagree": 0}, "on_each_pair's_order": {"agree": 1, "disagree": 0}, "mean_difference": 0.11, "mean_absolute_difference_as_percent_of_the_mean_size": 2.8, "mean_absolute_difference_in_changes_between_members_as_percent_of_their_mean_size": 1.4}, "PBEsol against r²SCAN": {"on_each_member's_sign": {"agree": 2, "disagree": 0}, "on_each_pair's_order": {"agree": 1, "disagree": 0}, "mean_difference": 0.135, "mean_absolute_difference_as_percent_of_the_mean_size": 4.0, "mean_absolute_difference_in_changes_between_members_as_percent_of_their_mean_size": 7.5}, "RPBE against r²SCAN": {"on_each_member's_sign": {"agree": 2, "disagree": 0}, "on_each_pair's_order": {"agree": 1, "disagree": 0}, "mean_difference": -0.545, "mean_absolute_difference_as_percent_of_the_mean_size": 14.0, "mean_absolute_difference_in_changes_between_members_as_percent_of_their_mean_size": 5.1}, "HSE06 against r²SCAN": {"on_each_member's_sign": {"agree": 2, "disagree": 0}, "on_each_pair's_order": {"agree": 1, "disagree": 0}, "mean_difference": -0.125, "mean_absolute_difference_as_percent_of_the_mean_size": 3.2, "mean_absolute_difference_in_changes_between_members_as_percent_of_their_mean_size": 1.2}}}]}